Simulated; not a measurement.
{"formula": "Ni2CoSe4", "space_group": "P-1", "property": "magnetic ground state among collinear orders", "method": {"name": "r²SCAN", "program": "dft", "known_error": "On metals of V to Ni other than oxides and halides in our tests, it told rightly whether a magnet has a net moment or is an antiferromagnet in 82 of 96, made strong magnets' net moments 14% too large on average, and gave moments to 13 of 22 that have no magnetic order. Its competing phases and elements may have used any of our builds. Put on one zero, their energies agreed within 0.13 meV per atom in nine of ten, but about one magnetic run in fifty ended in another state."}, "notes": ["The moments are spins alone, and a site's is that within a sphere whose radius is about 0.4 of its atom's shortest bond.", "A label such as Se1 counts that element's sites, in the structure's order.", "Plain r²SCAN's moments in the antiferromagnetic metals that we tested were about right where the measured ones are large, but 1 to 2 μB too high where those are about 2 μB or less. Plain r²SCAN also gives moments, small or large, to many metals that have no magnetic order.", "Without a U, r²SCAN can turn an insulating sulfide or selenide with moments into a metal, as r²SCAN did GaV₄S₈ in our tests, though most such metals had no gap in HSE06 either."], "caution": "Some of these results are doubtful; see the notes after them.", "structure": {"cell": {"a": 3.742, "b": 5.988, "c": 6.029, "alpha": 64.01, "beta": 86.16, "gamma": 76.96}, "sites": [["Ni", "2i", 0.3552, 0.449, 0.3089], ["Co", "1a", 0, 0, 0], ["Se", "2i", 0.0904, 0.7594, 0.4455], ["Se", "2i", 0.4142, 0.2451, 0.0397]], "relaxed_in": "r²SCAN", "starting_structure": "a calculated one from the Alexandria database"}, "values": {"magnetic_order": "antiferromagnetic", "kind_of_order_is_decided_in_this_method": true, "net_moment_μB_per_formula_unit": 0.0, "site_moments_μB": {"Ni": [0.46, -0.46], "Co": [0.6, -0.6], "Se1": [0.06, -0.06]}, "list_of_orders": [{"order": "the ground state's order (spins opposed in all of the Ni–Ni pairs at 2.85 Å, none at 3.52 Å and none of the Co–Co pairs at 5.95 Å)", "energy_meV_per_magnetic_atom": -2.9}, {"order": "spins opposed in none of the Ni–Ni pairs at 2.85 Å, all at 3.52 Å and half of the Co–Co pairs at 5.95 Å (0.2 μB on Ni and 0.4 μB on Co)", "energy_meV_per_magnetic_atom": -0.2}, {"order": "parallel spins (0.1 μB on Ni and 0.3 μB on Co)", "energy_meV_per_magnetic_atom": 0}]}, "ground_state": {"method": "r²SCAN", "program": "dft", "energy_above_hull_meV_per_atom": 70}, "notes_on_the_results": {"notes": ["By their coarse meshes of k-points, the list's energies can be several meV off.", "The crystal lies 70 meV per atom above another structure of this formula, one built by analogy with a form of Ni₂CoS₄, in space group Imma.", "Spins are opposed in all of the Ni–Ni pairs at 2.95 Å and in none of the Co–Ni pairs at 3.01 Å. The spins form (100) layers 1.1 to 1.3 Å apart, three up and three down. DFT often gives a metal weak moments that the real one lacks, so this one's may not be real.", "This is the lowest state found from 23 collinear starts. The list's distances and energies, per Ni or Co atom, are from rougher runs with fewer k-points, on the structure relaxed from parallel spins. With the two compared states relaxed and with the full k-points, this state lies 4.4 meV per Ni or Co atom below parallel spins. The list leaves out further states, from 0.0 up."]}}